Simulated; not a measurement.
{"formula": "Sn2O3", "space_group": "C2/m", "property": "phonon spectrum", "method": {"name": "harmonic phonons by finite displacements in r²SCAN+rVV10", "program": "Our DFT code for the forces and phonopy 4.13 for the interpolation, with our own scripts for the force constants and sums", "known_error": "In our tests of r²SCAN, 11 of 136 crystals with a measured structure had an imaginary mode, and in 7 crystals whose lowest mode was at 20i to 73i cm⁻¹, VASP's lay within 9 cm⁻¹ of it."}, "notes": ["The force constants are from frozen waves at 14 distinct wavevectors, on a superlattice that is at least 12 Å across.", "The LO–TO splitting is from Born charges and ε∞ found by perturbation theory in our DFT code with r²SCAN.", "The optical frequencies at Γ are without the shift of the longitudinal modes.", "The zone's boundary is listed only where a wave doubles the cell.", "The dispersion's lines are in the reciprocal axes of the conventional cell, and run from Γ up to the wave that doubles the primitive cell. A point with * is interpolated, which is least sure for the lowest branches, and can make a real mode imaginary. At ζ = 0 the longitudinal modes have their shift for that direction.", "A negative frequency is an imaginary one.", "Wavevectors q are in the reciprocal axes of the conventional cell.", "The values leave out spin–orbit coupling.", "The remaining notes are on the crystal's structure and ground state.", "The gap in r²SCAN+rVV10 is typically 20 to 30% too narrow, by our tests."], "caution": "Some of these results are doubtful; see the notes after them.", "values": {"has_imaginary_modes": null, "highest_frequency_cm-1": 707, "optical_frequencies_at_gamma_cm-1": [66, 82, 98, 115, 134, 139, 167, 187, 212, 220, 240, 252, 331, 388, 406, 417, 427, 447, 450, 463, 472, 504, 504, 580, 600, 662, 686], "highest_longitudinal_frequency_at_gamma_cm-1": 705, "frequencies_at_zone_boundary_cm-1": {"q = (1, 0, 0)": [-8, 46, 62, 62, 71, 79, 110, 139, 139, 171, 205, 205, 224, 234, 277, 331, 384, 407, 418, 439, 447, 448, 451, 498, 506, 518, 580, 652, 667, 707], "q = (1, 0, 1/2)": [25, 33, 42, 59, 75, 100, 123, 134, 135, 167, 196, 213, 222, 246, 252, 330, 386, 407, 415, 426, 453, 462, 465, 504, 506, 508, 573, 666, 688, 692], "q = (0, 0, 1/2)": [43, 53, 60, 68, 70, 84, 105, 139, 143, 172, 195, 207, 219, 234, 273, 330, 384, 406, 420, 436, 448, 451, 457, 506, 511, 554, 598, 602, 688, 692], "q = (1/2, 1/2, 0)": [98, 103, 108, 114, 117, 124, 145, 156, 212, 222, 226, 226, 233, 253, 283, 285, 394, 395, 409, 416, 462, 501, 509, 519, 542, 545, 605, 611, 613, 614], "q = (1/2, 1/2, 1/2)": [98, 102, 106, 114, 115, 122, 146, 156, 214, 220, 222, 229, 234, 253, 284, 286, 393, 399, 426, 428, 461, 490, 516, 519, 544, 546, 601, 607, 613, 615]}, "dispersion_cm-1": {"(ζ, 0, 0)": {"ζ = 0": [0, 0, 0, 66, 82, 98, 115, 134, 139, 169, 188, 212, 220, 252, 263, 331, 388, 406, 417, 427, 450, 463, 463, 504, 504, 507, 580, 650, 686, 705], "ζ = 1/2": [19, 40, 45, 55, 76, 91, 110, 137, 137, 172, 195, 213, 222, 238, 271, 331, 386, 406, 417, 431, 449, 457, 459, 496, 505, 516, 580, 651, 678, 706], "ζ = 1": [-8, 46, 62, 62, 71, 79, 110, 139, 139, 171, 205, 205, 224, 234, 277, 331, 384, 407, 418, 439, 447, 448, 451, 498, 506, 518, 580, 652, 667, 707]}, "(0, ζ, 0)": {"ζ = 0": [0, 0, 0, 66, 82, 98, 115, 134, 139, 167, 187, 212, 220, 240, 252, 331, 392, 417, 427, 447, 450, 458, 472, 504, 504, 547, 580, 600, 662, 686], "ζ = 1/2": [96, 102, 111, 116, 116, 124, 145, 156, 212, 222, 225, 229, 231, 254, 283, 284, 395, 396, 410, 418, 460, 494, 509, 518, 544, 547, 606, 609, 613, 614], "ζ = 1": [-8, 46, 62, 62, 71, 79, 110, 139, 139, 171, 205, 205, 224, 234, 277, 331, 384, 407, 418, 439, 447, 448, 451, 498, 506, 518, 580, 652, 667, 707]}, "(0, 0, ζ)": {"ζ = 0": [0, 0, 0, 66, 82, 98, 115, 134, 139, 171, 187, 220, 226, 250, 252, 331, 388, 406, 417, 427, 448, 450, 463, 504, 504, 580, 585, 604, 686, 692], "ζ = 1/4*": [24, 33, 41, 65, 82, 89, 113, 136, 140, 171, 191, 212, 226, 237, 268, 331, 386, 406, 419, 430, 447, 454, 458, 505, 507, 564, 595, 603, 687, 693], "ζ = 1/2": [43, 53, 60, 68, 70, 84, 105, 139, 143, 172, 195, 207, 219, 234, 273, 330, 384, 406, 420, 436, 448, 451, 457, 506, 511, 554, 598, 602, 688, 692]}}, "density_of_states": {"bin_width_cm-1": 40, "percent_of_modes": [1, 5, 11, 9, 6, 13, 5, 3, 1, 3, 10, 6, 8, 6, 4, 5, 4, 1], "percent_imaginary": "<0.1"}, "mean_frequency_cm-1": null, "zero_point_energy_meV_per_atom": null, "vibrational_entropy_J_per_K_mol_atoms": null, "isochoric_heat_capacity_J_per_K_mol_atoms": null}, "structure": {"cell": {"a": 14.534, "b": 3.213, "c": 7.874, "beta": 121.63}, "sites": [["Sn", "4i", 0.1198, 0, 0.359], ["Sn", "4i", 0.3504, 0, 0.1784], ["O", "4i", 0.1342, 0, 0.6418], ["O", "4i", 0.1802, 0, 0.0165], ["O", "4i", 0.4898, 0, 0.7292]], "relaxed_in": "r²SCAN+rVV10", "starting_structure": "a calculated one from the Alexandria database"}, "ground_state": {"method": "r²SCAN+rVV10", "program": "our DFT code", "energy_above_hull_meV_per_atom": 122, "magnetic_order": "none"}, "notes_on_the_results": {"notes": ["It isn't settled whether any mode is imaginary. The lowest calculated mode is 8i cm⁻¹ at the zone-boundary point q = (1, 0, 0). That mode's stiffness is within the calculation's noise of zero. It has 85% of its kinetic energy on Sn and 15% on O.", "The sums over the modes don't count as values, since they need every mode to be real, which is in doubt. With every imaginary mode taken as a real one of the same size, the sums over the zone give a mean frequency of 327 cm⁻¹, a zero-point energy of 60.8 meV per atom, and at 298 K an entropy of 22.2 and a heat capacity of 19.7 J/(K·mol of atoms). The lowest gap in the spectrum runs from 331 to 383 cm⁻¹.", "The remaining notes are on the crystal's structure and ground state.", "Another structure of this formula, one from OQMD in space group R-3, lies 37 meV per atom below the crystal."]}, "run_times": {"this_property": ["Our DFT code, r²SCAN+rVV10 single point (10 atoms, 192 k-points): 16 s on 4 vCPUs (AMD EPYC).", "Our DFT code, r²SCAN+rVV10 single point, 178 runs: from 8 s (10 atoms, 192 k-points) to 40 s (40 atoms, 48 k-points) on 16 vCPUs (AMD EPYC), summing to 72 min.", "Our DFT code, r²SCAN DFPT permittivity and Born charges with their ground state (10 atoms, 108 k-points, further k-points of its own for the field's response): 27 s on 16 vCPUs (AMD EPYC).", "phonopy, phonon spectrum and thermal properties from given force constants (10 atoms): 5 s on 4 vCPUs (AMD EPYC).", "phonopy, phonon density of states from given force constants (10 atoms): 3 s on 4 vCPUs (AMD EPYC).", "phonopy, phonon dispersion from given force constants (10 atoms): 2 s on 4 vCPUs (AMD EPYC).", "Together these used 19 vCPU-hours."]}}